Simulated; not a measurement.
{"formula": "Na2LiTlBr4", "space_group": "Cmcm", "property": "relaxed structure and formation energy", "method": {"name": "r²SCAN+rVV10", "program": "our DFT code"}, "notes": ["A learned potential took the relaxation's first steps, and DFT finished it. No distortion of lower symmetry was looked for, except any that an order of spins or orbitals brings, so the crystal may be unstable against one.", "The values with spin–orbit coupling rest on a further run, with no atom moved. All the others leave it out. In our tests on six compounds, our DFT code and VASP differed by 0.01 eV per atom on average in the coupling's effect on the formation energy.", "The hull is built from a list of measured and predicted phases of these elements, in the same method. Most of those were relaxed by a learned potential and then loosely by DFT, which in a few left the potential's cell as it was.", "Without spin–orbit coupling, which lowers free atoms of Tl, Pb, Bi and Po, the cohesive energy is too high.", "A label such as Br1 counts that element's sites, in the structure's order.", "The formation energy is relative to bcc Na, bcc Li, hcp Tl and solid Br₂.", "Our list of phases has no other structure of this formula, so none was compared.", "Without spin–orbit coupling, the gap in r²SCAN+rVV10 of a halide of Tl or Pb is typically about 10% too narrow.", "With spin–orbit coupling a gap in r²SCAN+rVV10 is usually too narrow, so it needn't be nearer the real one than the gap without."], "values": {"formation_energy_eV_per_atom": -1.547, "energy_above_hull_meV_per_atom": 26, "cohesive_energy_eV_per_atom": 3.07, "band_gap_eV": 4.44, "gap_is_direct": false, "least_direct_gap_eV": 4.53, "density_g_per_cm3": 4.35, "volume_Å3_per_atom": 27.54, "magnetic_order": "none", "formation_energy_with_spin_orbit_eV_per_atom": -1.522, "band_gap_with_spin_orbit_eV": 4.0, "least_direct_gap_with_spin_orbit_eV": 4.14, "dimensions_of_bonding": 3, "is_polar": false, "nearest_neighbours_Å": {"Li–Br": 2.46, "Na–Br": 2.89, "Tl–Br": 3.35}, "neighbours": {"Na": "6 Br (3 at 2.89, 2 at 3.02 and 1 at 3.03 Å) [NaBr₆ octahedron, angles 84 to 98°]", "Li": "4 Br (2 at 2.46 and 2 at 2.50 Å) [LiBr₄ tetrahedron, angles 104 to 116°]", "Tl": "8 Br (4 at 3.35, 2 at 3.36 and 2 at 4.00 Å) and 3 Li (2 at 3.87 and 1 at 3.94 Å) [1 more Br at 4.57 Å]", "Br1": "4 Na at 2.89 Å and 2 Tl at 4.00 Å", "Br2": "2 Li at 2.50 Å (116° apart), 2 Na at 3.03 Å and 2 Tl at 3.36 Å", "Br3": "1 Li at 2.46 Å, 3 Na (1 at 2.89 and 2 at 3.02 Å) and 2 Tl at 3.35 Å"}, "shortest_distances_of_other_pairs_Å": {"Na–Li": 3.61, "Na–Na": 3.95}, "lowest_mixture_of_other_formulas": [{"formula": "NaBr", "space_group": "Fm-3m", "share_of_atoms": 0.5, "formation_energy_eV_per_atom": -1.8, "structure_is_from": "the Materials Project"}, {"formula": "LiBr", "space_group": "Fm-3m", "share_of_atoms": 0.25, "formation_energy_eV_per_atom": -1.736, "structure_is_from": "the Materials Project"}, {"formula": "TlBr", "space_group": "Pm-3m", "share_of_atoms": 0.25, "formation_energy_eV_per_atom": -0.954, "structure_is_from": "the Materials Project"}], "energy_above_that_mixture_meV_per_atom": 26}, "structure": {"cell": {"a": 4.234, "b": 14.358, "c": 14.499}, "sites": [["Na", "8f", 0, 0.3723, 0.0503], ["Li", "4c", 0, 0.8429, 0.25], ["Tl", "4c", 0, 0.1173, 0.25], ["Br", "4a", 0, 0, 0], ["Br", "4c", 0, 0.4355, 0.25], ["Br", "8f", 0, 0.2623, 0.6163]], "relaxed_in": "r²SCAN+rVV10", "before_relaxation": {"source": "a calculated one from the Alexandria database", "space_group": "Cmcm", "cell": {"a": 4.31, "b": 14.646, "c": 14.887}, "sites": [["Na", "8f", 0, 0.3741, 0.0479], ["Li", "4c", 0, 0.8449, 0.25], ["Tl", "4c", 0, 0.1192, 0.25], ["Br", "4a", 0, 0, 0], ["Br", "4c", 0, 0.4365, 0.25], ["Br", "8f", 0, 0.2606, 0.6179]]}}, "notes_on_the_results": {"notes": ["Through its 6 Br, Na shares edges with 5 Na, 2 Li and 5 Tl, and corners with 3 Na (Na–Br–Na 145 to 180°), 1 Li and 2 Tl. Through its 4 Br, Li shares edges with 4 Na and 3 Tl, and corners with 2 Na, 2 Li (Li–Br–Li 116°) and 2 Tl. Through its 8 Br, Tl shares faces with 2 Tl, edges with 10 Na and 3 Li, and corners with 4 Na, 2 Li and 2 Tl.", "No moments survive from a start with parallel spins.", "The band gap is indirect, from a point near k = (0.23, 0.06, 0) to the zone-boundary point k = (0.5, 0.5, 0). The least direct gap lies at a point near k = (0, 1, 0.33). Here k is in the reciprocal axes of the conventional cell."], "on_the_method": {"known_error": "On compounds with a large volume per atom in our tests, it missed measured formation enthalpies by 0.06 eV per atom and volumes by 1.7% on average. Its competing phases and elements may have used any of our builds. Put on one zero, their energies agreed within 0.13 meV per atom in nine of ten, but about one magnetic run in fifty ended in another state."}}, "run_times": {"relaxation_and_ground_state": ["The learned potential PET-MAD, first guess at the structure, which DFT may not use (16 atoms): 14 s on 4 vCPUs (AMD EPYC).", "Our DFT code, r²SCAN+rVV10 single point, 2 runs (16 atoms): 9 s (12 k-points) and 14 s (24 k-points, spin-polarised) on 4 vCPUs.", "Our DFT code, r²SCAN+rVV10 relaxation, 2 runs (16 atoms): 9 s (96 k-points, 2 steps) and 11 s (24 k-points, 6 steps) on 16 vCPUs (Intel Xeon).", "Our DFT code, r²SCAN+rVV10 single point with band energies, 2 runs (16 atoms, 24 k-points): 6 s (bands at 30 k-points) and 11 s (bands at 60 k-points) on 16 vCPUs (Intel Xeon).", "Our DFT code, r²SCAN+rVV10+SOC single point with band energies, 2 runs (16 atoms, 12 k-points): 9 s (bands at 11 k-points) and 19 s (with a search for the band edges over many further k-points) on 16 vCPUs (Intel Xeon).", "Together these used 20 vCPU-minutes."]}}